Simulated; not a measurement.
{"formula": "TlNpSe2Cl", "space_group": "P2_1/m", "property": "Mössbauer parameters", "of": {"nucleus": "237Np"}, "method": {"name": "r²SCAN+rVV10", "program": "dft", "known_error": "In our tests its isomer shifts missed 6 measured ones by 6 mm/s on average, of a range of 92."}, "notes": ["The parameters are for atoms at rest. They are calculated with harder PAW data than usual. Velocities are for the γ ray of 59.54 keV. The coupling is eQVzz, for the ground level's tabulated quadrupole moment Q of +3886 mb (Stone, IAEA, INDC(NDS)-0833, 2021).", "The isomer shift is against NpAl₂, from the density at the nucleus by a straight line that is fitted to the measured shifts of 6 sites. So few sites, of which only one is in a metal, make the known error itself unsure. The one of Np(VI) was missed by 16 mm/s when it was left out of the fit. We haven't compared this nucleus's calculated couplings with measured ones.", "Spin–orbit coupling is left out, which can move the gradients at and beside Tl and Np. In our tests it moved some heavy elements' by next to nothing, and Bi's in Bi₂Se₃ by over half.", "The gradients are those of the magnetic state, whose order, uneven filling of the orbitals or slight distortion can give a site a gradient or an asymmetry that the structure's symmetry forbids.", "The remaining notes are on the crystal's structure and ground state.", "A partly filled 5f shell has several states in r²SCAN, and a calculation can end in one that is up to 0.1 eV per atom above the lowest, with another gap and another ranking of the magnetic orders.", "The ground state's moments on neptunium are the spins alone, without the orbital moments that spin–orbit coupling brings. The real moments on neptunium, and their order, may be quite different, or they may vanish.", "r²SCAN puts the filled 5f levels of neptunium too high and the empty ones too low, so the real gap may be much wider than r²SCAN's.", "With spin–orbit coupling a gap in r²SCAN+rVV10 is usually too narrow, so it needn't be nearer the real one than the gap without.", "r²SCAN+rVV10 can choose the wrong magnetic order, or give one to a crystal that really has none."], "caution": "The crystal's structure or ground state is in some doubt; see the notes after the results.", "values": {"sites": {"Np": {"isomer_shift_mm_per_s": -1, "quadrupole_coupling_mm_per_s": null}}}, "structure": {"cell": {"a": 8.747, "b": 4.145, "c": 8.922, "beta": 105.93}, "sites": [["Tl", "2e", 0.1884, 0.25, 0.2531], ["Np", "2e", 0.685, 0.25, 0.164], ["Se", "2e", 0.1165, 0.25, 0.8756], ["Se", "2e", 0.5402, 0.25, 0.8312], ["Cl", "2e", 0.7968, 0.25, 0.4625]], "relaxed_in": "r²SCAN+rVV10", "starting_structure": "a calculated one from the Alexandria database"}, "ground_state": {"method": "r²SCAN+rVV10", "program": "dft", "energy_above_hull_meV_per_atom": 64, "magnetic_order": "antiferromagnetic"}, "notes_on_the_results": {"notes": ["At Np the calculation gives a quadrupole coupling eQVzz of +22.99 mm/s, from Vzz = +11.7 at 87° to its shortest bond (to Cl) and η = 0.13, with Vzz in 10²¹ V/m².", "No quadrupole coupling is given as a value, since the f shell may be partly filled, and this calculation can't be relied on for which of its orbitals are filled.", "No hyperfine field is given, since at Np it usually comes mostly from the 5f electrons' orbital moment, which needs spin–orbit coupling.", "The remaining notes are on the crystal's structure and ground state.", "The crystal's relaxation moved far from the starting structure.", "The ground state's band edges weren't searched for again with spin–orbit coupling, so its gap with that may be too wide."]}, "run_times": {"this_property": ["r²SCAN+rVV10 single point with electric field gradients (20 atoms, 72 k-points, spin-polarised, 800 eV cutoff): 21 min on 16 vCPUs (Intel Xeon)."]}}